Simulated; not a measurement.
{"formula": "BaCu5Au7", "space_group": "Imm2", "property": "band gap", "method": {"name": "HSE06, without phonons or spin–orbit coupling", "program": "dft", "known_error": "In our tests HSE06 closed several narrow gaps, of up to 0.3 eV, and an optical one of 0.75 eV. A zero can also be false where the real crystal has a lower symmetry."}, "values": {"band_gap_eV": 0.0, "band_gap_with_spin_orbit_eV": null}, "structure": {"cell": {"a": 5.287, "b": 9.133, "c": 9.15}, "sites": [["Ba", "2a", 0, 0, 0], ["Cu", "2b", 0, 0.5, 0.259], ["Cu", "8e", 0.248, 0.255, 0.2481], ["Au", "2a", 0, 0, 0.3462], ["Au", "2a", 0, 0, 0.6596], ["Au", "2b", 0, 0.5, 0.7266], ["Au", "4d", 0, 0.2813, 0.4947], ["Au", "4d", 0, 0.3468, 0.0038]], "relaxed_in": "r²SCAN", "starting_structure": "a calculated one from the Alexandria database"}, "ground_state": {"method": "r²SCAN", "program": "dft", "energy_above_hull_meV_per_atom": 65, "band_gap_eV": 0.0, "band_gap_with_spin_orbit_eV": 0.0, "magnetic_order": "none"}, "notes_on_the_results": {"notes": ["HSE06 with spin–orbit coupling wasn't run, since so plain a metal would have no gap with it either."]}, "run_times": {"this_property": ["HSE06 single point with band energies (13 atoms, 75 k-points, bands at 7 k-points): 2.1 min on 16 vCPUs (Intel Xeon)."]}}